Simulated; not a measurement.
{"formula": "Y3NS2", "space_group": "P-3m1", "property": "band gap", "method": {"name": "HSE06, without phonons or spin–orbit coupling", "program": "dft", "known_error": "In our tests HSE06 closed several narrow gaps, of up to 0.3 eV, and an optical one of 0.75 eV. A zero can also be false where the real crystal has a lower symmetry."}, "notes": ["The calculation keeps the crystal's symmetry, so it could miss a gap that needs orbitals or charges to order, or atoms to pair."], "values": {"band_gap_eV": 0.0}, "structure": {"cell": {"a": 3.696, "c": 9.525}, "sites": [["Y", "1a", 0, 0, 0], ["Y", "2d", "1/3", "2/3", 0.3647], ["N", "1b", 0, 0, 0.5], ["S", "2d", "1/3", "2/3", 0.8211]], "relaxed_in": "r²SCAN", "starting_structure": "a calculated one from the Open Quantum Materials Database"}, "ground_state": {"method": "r²SCAN", "program": "dft", "energy_above_hull_meV_per_atom": 37, "band_gap_eV": 0.0, "magnetic_order": "none"}, "run_times": {"this_property": ["HSE06 single point with band energies (6 atoms, 144 k-points, bands at 4 k-points): 9 s on 16 vCPUs (AMD EPYC)."]}}